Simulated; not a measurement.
{"formula": "C8H8N2S", "space_group": "P-1", "property": "relaxed structure and formation energy", "method": {"name": "r²SCAN+rVV10", "program": "dft", "known_error": "On molecular and organic crystals with hydrogen in our tests, none with a Hubbard U, it put 14 formation energies 0.1 eV per atom below their measured enthalpies, and made volumes 5% too small, on average. Its competing phases and elements may have used any of our builds. Put on one zero, their energies agreed within 0.13 meV per atom in nine of ten, but about one magnetic run in fifty ended in another state."}, "notes": ["The hull is built from a list of measured and predicted phases of these elements, in the same method. Most of those were relaxed by a learned potential and then loosely by DFT, which in a few left the potential's cell as it was.", "The formation energy leaves out zero-point energy, which matters with so much hydrogen.", "The cohesive energy is relative to free atoms, and not to free molecules.", "An organic compound can lie far above the hull and still keep, since its bonds change only over high barriers.", "The groups are judged by their atoms' distances, and leave out bonds to metals.", "A label such as C1 counts that element's sites, in the structure's order.", "The formation energy is relative to graphite, H₂ molecules, N₂ molecules and orthorhombic S₈.", "Our list of phases has no other structure of this formula, so none was compared.", "In a crystal of molecules, the gap in r²SCAN+rVV10 was typically 35 to 45% narrower than by G₀W₀ in our tests."], "structure": {"cell": {"a": 6.677, "b": 7.496, "c": 7.931, "alpha": 72.67, "beta": 80.84, "gamma": 90.18}, "sites": [["C", "2i", 0.0265, 0.3527, 0.2244], ["C", "2i", 0.0439, 0.6981, 0.5783], ["C", "2i", 0.0832, 0.1935, 0.5435], ["C", "2i", 0.1578, 0.8052, 0.2198], ["C", "2i", 0.2454, 0.8435, 0.0415], ["C", "2i", 0.2829, 0.6958, 0.3403], ["C", "2i", 0.2867, 0.1403, 0.4714], ["C", "2i", 0.4631, 0.6527, 0.251], ["H", "2i", 0.0438, 0.2268, 0.1816], ["H", "2i", 0.0837, 0.5614, 0.8456], ["H", "2i", 0.1748, 0.4287, 0.1854], ["H", "2i", 0.1884, 0.9279, 0.9242], ["H", "2i", 0.2779, 0.0718, 0.3687], ["H", "2i", 0.3516, 0.047, 0.5804], ["H", "2i", 0.3903, 0.2642, 0.4087], ["H", "2i", 0.416, 0.4285, 0.6931], ["N", "2i", 0.0262, 0.1403, 0.7178], ["N", "2i", 0.2219, 0.6443, 0.5212], ["S", "2i", 0.4729, 0.7447, 0.0264]], "relaxed_in": "r²SCAN+rVV10", "before_relaxation": {"source": "a measured one from the Crystallography Open Database", "space_group": "P-1", "cell": {"a": 6.886, "b": 7.756, "c": 8.065, "alpha": 72.51, "beta": 80.44, "gamma": 87.67}, "sites": [["C", "2i", 0.0223, 0.3571, 0.2275], ["C", "2i", 0.045, 0.6951, 0.5777], ["C", "2i", 0.0812, 0.1949, 0.5414], ["C", "2i", 0.1558, 0.8053, 0.2255], ["C", "2i", 0.2411, 0.8452, 0.0512], ["C", "2i", 0.2777, 0.6947, 0.3416], ["C", "2i", 0.2815, 0.1418, 0.4701], ["C", "2i", 0.4519, 0.6521, 0.2532], ["H", "2i", 0.0395, 0.2502, 0.1903], ["H", "2i", 0.0747, 0.5673, 0.8314], ["H", "2i", 0.1451, 0.4219, 0.1988], ["H", "2i", 0.1844, 0.9164, 0.9568], ["H", "2i", 0.2704, 0.0803, 0.385], ["H", "2i", 0.3403, 0.0629, 0.5647], ["H", "2i", 0.3623, 0.2481, 0.4149], ["H", "2i", 0.4502, 0.4186, 0.6934], ["N", "2i", 0.027, 0.1397, 0.7122], ["N", "2i", 0.2189, 0.6412, 0.5214], ["S", "2i", 0.4638, 0.746, 0.0334]]}}, "values": {"formation_energy_eV_per_atom": 0.006, "energy_above_hull_meV_per_atom": 224, "cohesive_energy_eV_per_atom": 4.89, "band_gap_eV": 2.28, "gap_is_direct": false, "least_direct_gap_eV": 2.34, "density_g_per_cm3": 1.46, "volume_Å3_per_atom": 9.83, "magnetic_order": "none", "covalent_groups_of_non_metals_per_formula_unit": {"C8H8N2S": 1}, "dimensions_of_bonding": 0, "is_polar": false, "nearest_neighbours_Å": {"C–H": 1.08, "C–N": 1.31, "C–S": 1.69}, "neighbours": {"C1 and C7": "3 H at 1.09 to 1.10 Å and 1 C at 1.49 Å", "C2, C3, C4 and C6": "1 N at 1.31 to 1.36 Å and 2 C at 1.38 to 1.49 Å", "C5 and C8": "1 H at 1.08 Å, 1 C at 1.38 to 1.39 Å and 1 S at 1.69 to 1.70 Å (C–C–S 110°)", "H1, H2, H3, H4, H5, H6, H7 and H8": "1 C at 1.08 to 1.10 Å", "N1 and N2": "2 C at 1.31 to 1.36 Å (116° apart)", "S": "2 C at 1.69 and 1.70 Å (95° apart)"}, "lowest_mixture_of_other_formulas": [{"formula": "(NH4)2S", "space_group": "Fm-3m", "share_of_atoms": 0.579, "formation_energy_eV_per_atom": -0.377, "structure_is_from": "OQMD"}, {"formula": "C", "share_of_atoms": 0.421}], "energy_above_that_mixture_meV_per_atom": 224}, "measured": ["Measured at 298 K: a = 6.886 Å, b = 7.756 Å, c = 8.065 Å, α = 72.51°, β = 80.44° and γ = 87.67° (Journal of Organic Chemistry, 2002; COD 4022267). The relaxed volume is 7.8% smaller. In the measured cell, the relaxed fractional coordinates put every atom but H within 0.09 Å of its measured place, and every H within 0.25 Å. A measured place of H is often rough, above all where it was found with X-rays, which hardly see H and put it too near the atom that it is bonded to.", "Measured: volume 10.66 Å³/atom (298 K, diffraction)."], "notes_on_the_results": {"notes": ["DFT reaches this structure both by itself and after a learned potential has taken the relaxation's first steps. No distortion of lower symmetry was looked for, except any that an order of spins or orbitals brings, so the crystal may be unstable against one.", "Its volume ends 8% smaller than in the measured structure from which it began. The calculation leaves out thermal and zero-point expansion.", "The strongest bonds, judged by their lengths, form separate C₈H₈N₂S groups, and the shortest contact between those is H–N at 2.33 Å. Between atoms other than H it is C–N at 3.39 Å.", "No moments survive from a start with parallel spins.", "The band gap is indirect, from the zone-boundary point k = (0, 0.5, 0.5) to the zone-boundary point k = (0.5, −0.5, 0). The least direct gap lies at the zone-boundary point k = (0.5, −0.5, 0). Here k is in the reciprocal axes of the conventional cell."]}, "run_times": {"relaxation_and_ground_state": ["The learned potential PET-MAD, first guess at the structure, which DFT may not use (38 atoms): 25 s on 4 vCPUs (AMD EPYC).", "r²SCAN+rVV10 single point, 2 runs (38 atoms, spin-polarised): 13 s (24 k-points) and 18 s (36 k-points) on 16 vCPUs (Intel Xeon).", "r²SCAN+rVV10 relaxation, 5 runs (38 atoms): from 12 s (18 k-points, 8 steps) to 22 s (24 k-points, 14 steps) on 16 vCPUs (Intel Xeon), summing to 86 s.", "r²SCAN+rVV10 single point with band energies, 3 runs (38 atoms, 30 k-points): from 9 s (bands at 59 k-points) to 16 s (bands at 125 k-points) on 16 vCPUs (Intel Xeon), summing to 39 s.", "Together these used 43 vCPU-minutes."]}}